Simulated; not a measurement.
{"formula": "Ca2MgO3", "space_group": "Immm", "property": "phonon spectrum", "method": {"name": "harmonic phonons by finite displacements in r²SCAN", "program": "Our DFT code for the forces and phonopy 4.13 for the interpolation, with our own scripts for the force constants and sums", "known_error": "In our tests of r²SCAN, 11 of 136 crystals with a measured structure had an imaginary mode, and in 7 crystals whose lowest mode was at 20i to 73i cm⁻¹, VASP's lay within 9 cm⁻¹ of it."}, "notes": ["The force constants are from frozen waves at 12 distinct wavevectors, on a superlattice that is at least 11 Å across.", "The LO–TO splitting is from Born charges and ε∞ found by perturbation theory in our DFT code with r²SCAN.", "The optical frequencies at Γ are without the shift of the longitudinal modes.", "The zone's boundary is listed only where a wave doubles the cell.", "The dispersion's lines are in the reciprocal axes of the conventional cell, and run from Γ up to the wave that doubles the primitive cell. A point with * is interpolated, which is least sure for the lowest branches, and can make a real mode imaginary. At ζ = 0 the longitudinal modes have their shift for that direction. A mode with * that lies below the lowest calculated one may be the interpolation's own error.", "A negative frequency is an imaginary one.", "Wavevectors q are in the reciprocal axes of the conventional cell.", "The remaining notes are on the crystal's structure and ground state.", "The gap in r²SCAN is typically 20 to 30% too narrow, by our tests."], "caution": "Some of these results are doubtful; see the notes after them.", "values": {"has_imaginary_modes": true, "most_imaginary_frequency_cm-1": -35, "most_imaginary_at": "q = (1/2, 0, 1/2)", "highest_frequency_cm-1": 627, "optical_frequencies_at_gamma_cm-1": [-32, 215, 216, 263, 270, 286, 293, 311, 323, 349, 408, 422, 431, 437, 480], "highest_longitudinal_frequency_at_gamma_cm-1": 627, "frequencies_at_zone_boundary_cm-1": {"q = (1/2, 0, 1/2)": [-35, 204, 206, 208, 221, 232, 286, 295, 306, 317, 322, 377, 387, 397, 402, 449, 449, 531], "q = (0, 0, 1)": [-23, 142, 154, 159, 182, 206, 218, 260, 272, 273, 279, 339, 344, 385, 422, 457, 532, 609], "q = (0, 1/2, 1/2)": [149, 155, 163, 188, 202, 207, 216, 264, 279, 280, 310, 328, 379, 418, 424, 479, 550, 561], "q = (1/2, 1/2, 0)": [168, 188, 201, 218, 227, 261, 275, 289, 321, 325, 380, 387, 388, 422, 425, 440, 447, 531]}, "dispersion_cm-1": {"(ζ, 0, 0)": {"ζ = 0": [-32, 0, 0, 0, 215, 217, 263, 286, 293, 311, 323, 349, 375, 408, 431, 437, 480, 615], "ζ = 1/4*": [-27, 119, 127, 203, 255, 256, 258, 291, 298, 299, 310, 358, 401, 404, 418, 422, 454, 594], "ζ = 5/12*": [-37, 178, 200, 223, 236, 247, 284, 293, 303, 306, 314, 390, 390, 396, 399, 435, 442, 554], "ζ = 1/2": [-35, 194, 205, 220, 220, 234, 285, 300, 306, 308, 324, 387, 390, 395, 397, 440, 450, 534], "ζ = 3/4*": [22, 162, 166, 181, 199, 240, 268, 277, 297, 303, 330, 342, 362, 390, 426, 437, 519, 531], "ζ = 1": [-23, 142, 154, 159, 182, 206, 218, 260, 272, 273, 279, 339, 344, 385, 422, 457, 532, 609]}, "(0, ζ, 0)": {"ζ = 0": [0, 0, 0, 199, 215, 216, 263, 270, 286, 293, 323, 349, 374, 408, 422, 431, 480, 615], "ζ = 1/4*": [87, 87, 136, 184, 208, 212, 254, 264, 274, 299, 299, 379, 387, 394, 420, 453, 500, 598], "ζ = 1/2": [151, 151, 163, 188, 192, 199, 215, 265, 279, 292, 307, 361, 378, 386, 418, 484, 555, 557], "ζ = 3/4*": [111, 155, 161, 165, 178, 208, 208, 262, 280, 303, 307, 332, 339, 380, 420, 470, 538, 598], "ζ = 1": [-23, 142, 154, 159, 182, 206, 218, 260, 272, 273, 279, 339, 344, 385, 422, 457, 532, 609]}, "(0, 0, ζ)": {"ζ = 0": [-32, 0, 0, 0, 215, 216, 263, 270, 286, 311, 323, 349, 408, 422, 431, 437, 442, 627], "ζ = 1/4*": [-31, 40, 44, 73, 209, 218, 262, 271, 272, 303, 321, 350, 403, 406, 422, 441, 468, 625], "ζ = 1/2": [-28, 79, 87, 142, 195, 218, 243, 261, 269, 275, 333, 339, 375, 395, 422, 449, 499, 620], "ζ = 3/4*": [-25, 115, 128, 175, 196, 210, 218, 246, 260, 278, 312, 341, 350, 388, 422, 455, 522, 612], "ζ = 1": [-23, 142, 154, 159, 182, 206, 218, 260, 272, 273, 279, 339, 344, 385, 422, 457, 532, 609]}}, "density_of_states": {"bin_width_cm-1": 40, "percent_of_modes": [1, 1, 2, 5, 8, 13, 10, 14, 8, 12, 9, 6, 2, 4, 2, 1], "percent_imaginary": 0.5}, "mean_frequency_cm-1": null, "zero_point_energy_meV_per_atom": null, "vibrational_entropy_J_per_K_mol_atoms": null, "isochoric_heat_capacity_J_per_K_mol_atoms": null}, "structure": {"cell": {"a": 3.237, "b": 4.675, "c": 9.793}, "sites": [["Ca", "4i", 0, 0, 0.3343], ["Mg", "2a", 0, 0, 0], ["O", "2d", 0.5, 0, 0.5], ["O", "4j", 0.5, 0, 0.1514]], "relaxed_in": "r²SCAN", "starting_structure": "a calculated one from the Alexandria database"}, "ground_state": {"method": "r²SCAN", "program": "our DFT code", "energy_above_hull_meV_per_atom": 94, "magnetic_order": "none"}, "notes_on_the_results": {"notes": ["There are imaginary modes at 5 of the 12 wavevectors that were calculated. The lowest calculated mode is 35i cm⁻¹ at q = (1/2, 0, 1/2). It has 55% of its kinetic energy on Mg and 45% on O, and moves the atoms mostly along b. O moves furthest. So the crystal would distort at 0 K, unless zero-point motion prevents it. Heat can make such a structure stable, which harmonic phonons can't show.", "The sums over the modes don't count as values, since they need every mode to be real. With every imaginary mode, which is 0.5% of all, taken as a real one of the same size, the sums over the zone give a mean frequency of 311 cm⁻¹, a zero-point energy of 57.9 meV per atom, and at 298 K an entropy of 19.8 and a heat capacity of 20.4 J/(K·mol of atoms)."]}, "run_times": {"this_property": ["Our DFT code, r²SCAN single point, 65 runs: from 5 s (6 atoms, 128 k-points) to 24 s (24 atoms, 32 k-points) on 4 vCPUs (AMD EPYC), summing to 17 min.", "Our DFT code, r²SCAN DFPT permittivity and Born charges with their ground state (6 atoms, 128 k-points, further k-points of its own for the field's response): 13 s on 4 vCPUs (AMD EPYC).", "phonopy, phonon spectrum and thermal properties from given force constants (6 atoms): 3 s on 4 vCPUs (AMD EPYC).", "phonopy, phonon density of states from given force constants (6 atoms): 3 s on 4 vCPUs (AMD EPYC).", "phonopy, phonon dispersion from given force constants (6 atoms): 2 s on 4 vCPUs (AMD EPYC).", "Together these used 69 vCPU-minutes."]}}